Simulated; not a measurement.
{"formula": "Tl2WO4", "space_group": "P-3m1", "property": "elastic stiffness", "method": {"name": "r²SCAN, from the stresses under strains of about 1% with the atoms relaxed, at 0 K", "program": "dft", "known_error": "In our tests of r²SCAN on semiconductors and insulators without moments, the bulk modulus was typically 6% from the measured one (167 crystals), and the shear modulus 4%, mostly too high (57)."}, "notes": ["The constants are the independent ones, in Voigt's notation, with x along a and y in the plane of a and b.", "The values leave out spin–orbit coupling.", "The remaining notes are on the crystal's structure and ground state.", "A real form can lie above another if it is made at high pressure or temperature. DFT can also misrank two forms, as r²SCAN puts rutile above anatase, and hcp Co above bcc.", "In a wide-gap oxide of Ti, V, Nb, Ta, Mo or W, the gap in r²SCAN is typically 0 to 15% below the measured edge of absorption, by our tests.", "With spin–orbit coupling a gap in r²SCAN is usually too narrow, so it needn't be nearer the real one than the gap without."], "caution": "The crystal's structure or ground state is in some doubt; see the notes after the results.", "structure": {"cell": {"a": 6.226, "c": 8.34}, "sites": [["Tl", "1a", 0, 0, 0], ["Tl", "1b", 0, 0, 0.5], ["Tl", "2d", "1/3", "2/3", 0.1805], ["W", "2d", "1/3", "2/3", 0.6826], ["O", "2d", "1/3", "2/3", 0.4683], ["O", "6i", 0.1786, 0.8214, 0.7566]], "relaxed_in": "r²SCAN", "starting_structure": "a calculated one from the Materials Project"}, "values": {"bulk_modulus_GPa": null, "shear_modulus_GPa": null, "young_modulus_GPa": null, "poisson_ratio": null, "elastically_stable": false, "elastic_constants_GPa": {"C11": 29.3, "C12": 30.3, "C13": 21.4, "C33": 46.1, "C44": 1.9, "C14": 9.2}, "density_g_per_cm3": 7.79}, "measured": ["Measured on Tl2WO4 (hexagonal): density 7.854 g/cm³."], "ground_state": {"method": "r²SCAN", "program": "dft", "energy_above_hull_meV_per_atom": 10, "magnetic_order": "none"}, "notes_on_the_results": {"notes": ["The crystal is mechanically unstable, and has no moduli: a strain in the proportions ε₅ = −0.9, ε₆ = 1 lowers its energy.", "The remaining notes are on the crystal's structure and ground state.", "The crystal lies 10 meV per atom above another structure of this formula, one built by analogy with a form of Tl₂MoO₄, in space group C2."]}, "run_times": {"this_property": ["r²SCAN relaxation in a fixed cell for the elastic constants, 5 runs (14 atoms, 100 k-points): from 9 s (1 step) to 30 s (8 steps) on 16 vCPUs (AMD EPYC), summing to 1.8 min."]}}